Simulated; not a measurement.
{"formula": "(NH4)2ReF6", "space_group": "P-3m1", "property": "refractive index and optical absorption", "method": {"name": "r²SCAN+rVV10 by independent particles, moved to HSE06's gap, without excitons, local fields, phonons or spin–orbit coupling", "program": "dft", "known_error": "We have no test on magnets, and in our tests on 54 other crystals with direct gaps over 1.2 eV, it missed the refractive index measured below the gap by 3% on average."}, "notes": ["In a magnet one shift for all transitions is crude, and those within an ion's own shell, which colour many such crystals, are missing. If p, d or f levels of Re form a band edge, spin–orbit coupling mixes them, which can brighten a weak or forbidden transition, though not one that parity forbids.", "Spin–orbit coupling, which is left out, may change the gap and this spectrum.", "The onsets share the error of HSE06's gap. In our one test on a magnet of a 4d or 5d metal HSE06's gap was about 2 eV wider than the measured one, and in 44 magnetic insulators of 3d metals it missed by 0.7 eV on average.", "The remaining notes are on the crystal's structure and ground state.", "Without a U, the gap in r²SCAN+rVV10 of a compound with moments on an open d shell can be several times too narrow.", "With spin–orbit coupling a gap in r²SCAN+rVV10 is usually too narrow, so it needn't be nearer the real one than the gap without.", "The magnetic orders were compared without spin–orbit coupling, which is strong on Re, and can change which is lowest.", "r²SCAN+rVV10 can choose the wrong magnetic order, or give one to a crystal that really has none."], "caution": "Some of these results are doubtful; see the notes after them.", "structure": {"cell": {"a": 5.946, "c": 4.62}, "sites": [["N", "2d", "1/3", "2/3", 0.2961], ["H", "2d", "1/3", "2/3", 0.0746], ["H", "6i", 0.2403, 0.7597, 0.374], ["Re", "1a", 0, 0, 0], ["F", "6i", 0.1586, 0.8414, 0.7654]], "relaxed_in": "r²SCAN+rVV10", "starting_structure": "a calculated one from the Open Quantum Materials Database"}, "values": {"refractive_index_at_long_wavelengths": 1.54, "electronic_permittivity": 2.38, "refractive_index_at_589_nm": 1.55, "refractive_index_at_589_nm_by_polarisation": {"across c": 1.56, "along c": 1.55}, "birefringence_at_long_wavelengths": 0.007, "birefringence_at_589_nm": 0.007, "abbe_number": 72, "onset_of_direct_absorption_at_1_per_μm_eV": 4.21, "onset_above_band_gap_eV": 0.07, "onset_of_direct_absorption_at_10_per_μm_eV": 8.21, "direct_absorption_at_589_nm_per_μm": 0, "efficiency_of_an_ideal_solar_cell_0.5_μm_thick_by_direct_absorption_percent": 0.0}, "ground_state": {"method": "r²SCAN+rVV10", "program": "dft", "energy_above_hull_meV_per_atom": 0, "magnetic_order": "antiferromagnetic"}, "notes_on_the_results": {"notes": ["Every transition is moved up by 1.49 eV, which makes the least direct gap 4.18 eV, as in HSE06. The band gap in HSE06 is 4.14 eV, and without phonons nothing is absorbed between the two.", "The transition across r²SCAN+rVV10's least direct gap is forbidden or nearly so: its Kane energy 2|p|²/m is under 0.01 eV. No transition at that point up to 3.0 eV higher has a mean Kane energy of 1 eV.", "The polarisations' onsets lie close together: their spread, from where one reaches 1 per μm to where all do, is 0.02 eV.", "Up to 11 eV, the mean ε₂, smoothed by 0.1 eV, has a peak of 2.9 at 8.6 eV.", "The order of its spins splits polarisations that the given structure makes alike, so the spread of the onsets is unsure, and the birefringence may owe something to that order."]}, "run_times": {"this_property": ["HSE06 single point with band energies (34 atoms, 30 k-points, bands at 6 k-points, spin-polarised): 71 s on 16 vCPUs (Intel Xeon).", "r²SCAN+rVV10 single point with independent-particle optics (34 atoms, 192 k-points, 160 bands, k·p interpolation between the k-points, spin-polarised): 2.2 min on 16 vCPUs (Intel Xeon).", "r²SCAN+rVV10 single point with independent-particle optics (34 atoms, 192 k-points, 1 k-point for the optics, 56 empty bands, spin-polarised): 82 s on 16 vCPUs (Intel Xeon).", "Together these used 75 vCPU-minutes."]}}